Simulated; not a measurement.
{"formula": "Ti", "space_group": "Fmmm", "property": "magnetic ground state among collinear orders", "method": {"name": "r²SCAN", "program": "dft", "known_error": "On metals with no moment on V to Ni or in an f shell in our tests, it told rightly whether a magnet has a net moment or is an antiferromagnet in 4 of 7, gave moments to 7 of 18 that have no magnetic order, and made weak magnets' moments several times too large."}, "notes": ["The moments are spins alone, and a site's is that within a sphere whose radius is about 0.4 of its atom's shortest bond.", "r²SCAN can give a metal moments that are too large, or that the real one lacks, and can choose the wrong order."], "caution": "Some of these results are doubtful; see the notes after them.", "structure": {"cell": {"a": 3.406, "b": 4.308, "c": 4.805}, "sites": [["Ti", "4a", 0, 0, 0]], "relaxed_in": "r²SCAN", "starting_structure": "a calculated one from the Materials Project"}, "values": {"magnetic_order": "antiferromagnetic", "kind_of_order_is_decided_in_this_method": true, "net_moment_μB_per_formula_unit": 0.0, "site_moments_μB": {"Ti": [0.78, -0.78]}, "list_of_orders": [{"order": "spins opposed in half of the Ti–Ti pairs at 2.85 Å and all at 3.29 Å (1.0 μB on Ti)", "energy_meV_per_magnetic_atom": -19.9}, {"order": "parallel spins (1.1 μB on Ti)", "energy_meV_per_magnetic_atom": 0}, {"order": "the ground state's order (spins opposed in half of the Ti–Ti pairs at 2.85 Å and 2/3 at 3.29 Å)", "energy_meV_per_magnetic_atom": 12.4}, {"order": "spins opposed in 1/4 of the Ti–Ti pairs at 2.85 Å and 1/3 at 3.29 Å", "energy_meV_per_magnetic_atom": 42}]}, "ground_state": {"method": "r²SCAN", "program": "dft", "energy_above_hull_meV_per_atom": 81}, "notes_on_the_results": {"notes": ["By their coarse meshes of k-points, the list's energies can be several meV off.", "The crystal's relaxation began in space group Im-3m with 1 atom in the primitive cell, and didn't keep that symmetry.", "The crystal lies 81 meV per atom above another structure of this formula, one from the Materials Project in space group P6/mmm.", "Spins are parallel out to 2.75 Å, and opposed in all of the Ti–Ti pairs at 2.94 Å and in all at 3.23 Å. The spins form alternating (001) layers, 2.4 Å apart. In the usual cubic axes of the undistorted crystal, they are (110) layers.", "This is the lowest state found from seven collinear starts. The list's distances and energies, per Ti, are from rougher runs with fewer k-points, on the structure relaxed from parallel spins. With the two compared states relaxed and with the full k-points, this state lies 19.7 meV per Ti below parallel spins. The order that is lowest in the list ends 0.9 meV per Ti above this one. The list leaves out further states, from +62 up.", "By our own fit to the orders' energies, the couplings compete. So a non-collinear order, which this search leaves out, may be lower.", "This order ends lower than in the list, after a relaxation that strains the crystal by up to 7.8%."]}}